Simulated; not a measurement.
{"property": "XPS core-level shifts at a defect", "host": "zircon, ZrSiO₄", "formula": "ZrSiO4", "space_group": "I4_1/amd", "defect": "F on a site of O next to a vacancy of Zr", "symbol": "F_O–v_Zr(-1)", "charge": -1, "series": ["Core-level shifts of F in zircon, ZrSiO₄", "Core-level shifts of the host's atoms around a guest on a site of O next to a vacancy of Zr in zircon, ZrSiO₄"], "method": "Every value is calculated by DFT, and not measured, in the plane-wave PAW program VASP 6.6.1. The cell has 180 sites, on a lattice from r²SCAN in our DFT code, with one mean-value k-point, a cutoff of 410 eV and the PAW files F, O, Si_GW and Zr_sv. The start is the lowest state of this charge in an earlier search of many sites, shapes and spins, in r²SCAN and HSE06. Its relaxation is in the meta-GGA r²SCAN, as a closed shell. That state's bonds, charges and core levels are used to choose at most three atoms, within 5.5 Å of the defect. On that structure, r²SCAN, the screened hybrid HSE06 and the GGA PBEsol give each one's binding energy as the difference of two total energies (ΔSCF), without and with a whole core hole. Its electron leaves the cell, the valence electrons relax, and the atoms and the other core electrons are held. The hole has no spin, and there is no spin–orbit coupling. Such an energy holds a constant of the PAW file, so only its shift is given, from a reference in the same supercell. Our own code aligns each cell with the perfect one by its far atoms' core levels, and takes out the potential of a charged defect's images, as Kumagai and Oba's point charges (Phys. Rev. B 89, 195205) in the crystal's calculated static permittivity. Bader charges are from critic2, with the smooth valence density summed in the whole density's basins, so they can differ from all-electron ones. The warm-ups start from neutral atoms' density, which in a charged cell draws a harmless warning from VASP's mixer (BRMIX).", "definitions": "A positive shift is to a higher binding energy. It's that between two peaks of one sample, with one Fermi level, in the limit of few defects. A defect that moves the Fermi level also moves all the peaks together, which isn't counted. A charged defect's own potential is counted, with no screening by free carriers or by a nearby defect of the other sign. The initial-state part is from the Kohn–Sham core level in the ground state, and the screening part is the rest, which is negative where the electrons screen the hole better than at the reference. The final state is the one that an SCF with a closed shell reached, and there are no satellites, widths or intensities. Few atoms lie beside a dilute defect, so a shift doesn't show that its peak could be seen. A small v is a vacancy.", "lab_check": "This method missed its lab check, whose mark was a mean miss of 25%. On 36 shifts of a host's atom with one or two known bonds changed, r²SCAN's mean miss was 0.63 eV, or 56% of the measured shifts' mean size (59% in HSE06 and 52% in PBEsol). Of the 34 that were measured at 0.3 eV or more, it gave 33 the right sign and 1 almost no shift, but it gave the smaller shift of Si–H in silicon the wrong sign. All are lines of O, C, Si, Ge or As, so no metal's line was checked, and none was measured at a lone defect in a bulk crystal. They are of the same bond at a surface, at an interface or in a film, where its strain, screening and charge differ. Our shift was too large in 13 of the 14 where our defect was charged (mostly O–H), and too small in 15 of the 22 where it was neutral. On 6 shifts between two forms of a guest, mostly in heavily doped or implanted samples, r²SCAN's mean miss was 2.55 eV (89%), with every sign right. Most of that miss is from two shifts in SiO₂ between forms of opposite charge, which it made about 2.5 times too large.", "known_error": "In our tests in r²SCAN, a cell about twice as large moved 35 shifts at 16 charged defects by a mean 0.02 eV (1.5% of their mean size) and at most 0.08, and 12 shifts at 6 neutral ones by a mean 0.04 eV (6%) and at most 0.15, at a deep defect in silicon. A cutoff of 600 eV with harder PAW files for the light elements moved 20 shifts by a mean 0.01 eV (0.7%). Like atoms' core levels in the perfect cells differ by up to 0.04 eV, and mostly by under 0.01, so a shift of under 0.1 eV means little. Searching 61 defects again, with three times the random moves, found a lower state at 7 of their 183 stable charges (4%).", "notes": ["In our tests on a few gas molecules, the frozen core of this PAW file for Si made Si 2p shifts about 10% larger than all-electron ΔSCF's in PySCF with bonds to F or Cl, and about 20% with bonds to O."], "lines": [{"line": "F 1s", "atom": "F1", "which": "the defect's own F", "neighbours_in_r²SCAN": "1 Si at 1.62 Å and 1 Zr at 2.45 Å", "Bader_charge_in_r²SCAN_e": -0.84, "against": "the line of F_O(+1) in the same crystal", "shift_eV": {"r²SCAN": -1.69, "HSE06": -1.71, "PBEsol": -1.59}, "agreement_between_methods": "The three methods agree on the sign. They span 0.12 eV, or 7% of their mean size.", "parts_in_r²SCAN_eV": {"initial_state": -1.79, "screening": 0.1}, "alignment_and_images_included_in_r²SCAN_eV": -0.69, "reference_sites_in_r²SCAN": [{"neighbours": "1 Si at 1.68 Å and 2 Zr at 2.31 to 2.53 Å", "Bader_charge_e": -0.87}]}, {"line": "O 1s", "atom": "O3", "which": "the O whose bonds the defect changes most, or one of several such, which is on or near a site of its own, 1.9 Å from the nearest part of the defect", "neighbours_in_r²SCAN": "1 O at 1.49 Å and 1 Si at 1.70 Å", "Bader_charge_in_r²SCAN_e": -0.79, "against": "the line of O in the perfect crystal", "note": "With the hole the lowest empty level lies only 0.13 eV in r²SCAN and 0.11 eV in PBEsol above the highest filled one, at this k-point. So some charge may have fallen towards that hole, or another final state may lie close by, and this shift is less sure.", "shift_eV": {"r²SCAN": 1.71, "HSE06": 1.97, "PBEsol": 1.53}, "agreement_between_methods": "The three methods agree on the sign. They span 0.44 eV, or 25% of their mean size.", "parts_in_r²SCAN_eV": {"initial_state": 1.83, "screening": -0.12}, "alignment_and_images_included_in_r²SCAN_eV": -0.43, "reference_sites_in_r²SCAN": [{"neighbours": "1 Si at 1.62 Å and 2 Zr at 2.13 to 2.28 Å", "Bader_charge_e": -1.48}]}, {"line": "Si 2p", "atom": "Si2", "which": "the Si whose bonds the defect changes most, or one of several such, which is on or near a site of its own, 1.6 Å from the nearest part of the defect", "neighbours_in_r²SCAN": "3 O at 1.60 to 1.61 Å and 1 F at 1.62 Å", "Bader_charge_in_r²SCAN_e": 3.19, "against": "the line of Si in the perfect crystal", "shift_eV": {"r²SCAN": 0.5, "HSE06": 0.51, "PBEsol": 0.45}, "agreement_between_methods": "The three methods agree on the sign. They span 0.06 eV, or 12% of their mean size.", "parts_in_r²SCAN_eV": {"initial_state": 0.34, "screening": 0.16}, "alignment_and_images_included_in_r²SCAN_eV": -0.43, "reference_sites_in_r²SCAN": [{"neighbours": "4 O at 1.62 Å", "Bader_charge_e": 3.19}]}], "structure_in_r²SCAN": {"shape": "One F lies on a 3-fold site of O, with 1 Si at 1.62 Å and 1 Zr at 2.45 Å. An 8-fold site of Zr is empty, 2.19 Å from the F. Of the host's other atoms, these have drawn together: O–O from 2.85 to 1.49 Å.", "largest_force_eV_per_Å": 0.03, "triplet_above_the_closed_shell_at_this_structure_and_k_point_eV": 3.25, "nearest_and_most_shifted_atoms": {"columns": "atom, x, y and z (Å from the defect's middle), Bader charge (e), and initial-state shift (eV; F 1s, O 1s, Si 2p and Zr 3d) from its own site in the perfect crystal, or for one of the defect's own atoms from its reference", "rows": ["F1 1.062 0.001 -0.275 -0.84 -1.79", "Si2 2.333 -0.002 -1.281 +3.19 +0.34", "O3 -1.445 -1.573 1.258 -0.79 +1.83", "O4 -1.069 2.165 0.680 -1.45 -1.62", "O5 -3.270 0.010 -0.056 -1.41 -1.38", "O6 -2.099 -0.617 2.192 -0.85 +2.26", "O7 3.470 0.001 -0.149 -1.50 +0.01", "O8 -1.041 -1.338 -1.760 -1.44 -0.97", "Zr9 2.311 0.007 1.834 +2.75 -0.38", "O10 -1.031 1.324 -1.862 -1.45 -1.41", "O11 0.408 0.028 2.382 -1.45 -0.92", "O12 2.278 -1.227 -2.316 -1.49 -0.04", "O13 2.277 1.220 -2.323 -1.49 -0.01", "O14 2.235 -2.058 1.330 -1.49 -0.17", "O15 2.257 2.069 1.340 -1.49 -0.18", "Si16 -1.050 -0.026 -2.685 +3.19 -0.77", "Zr17 -1.062 3.172 -1.144 +2.74 -0.88"]}, "references": {"F_O(+1)": "One F lies on a 3-fold site of O, with 1 Si at 1.68 Å and 2 Zr at 2.31 to 2.53 Å."}, "primitive_cell_Å": ["3.3114 3.3114 2.9940", "-3.3114 -3.3114 2.9940", "3.3114 -3.3114 -2.9940"], "supercell_matrix": [[-3, -2, -2], [2, 0, -1], [0, -1, 2]], "nearest_image_Å": 13.8}, "run_times": ["r²SCAN relaxation in VASP, with core levels and a triplet's single point, 2 runs (179 to 180 atoms): 1,836 to 1,967 s each on 16 vCPUs (AMD EPYC, Intel Xeon).", "r²SCAN relaxation of the perfect cell in VASP, with core levels (180 atoms): 726 s on 16 vCPUs (AMD EPYC).", "r²SCAN single point in VASP, and its Bader charges in critic2, 3 runs (179 to 180 atoms): 317 to 434 s each on 16 vCPUs (AMD EPYC, Intel Xeon).", "r²SCAN single points without a core hole and with each, in VASP, from a semilocal warm-up, 4 runs (179 to 180 atoms): 454 to 2,095 s each on 16 vCPUs (AMD EPYC).", "HSE06 single point without a core hole, in VASP, from a semilocal warm-up, 3 runs (179 to 180 atoms): 1,585 to 1,639 s each on 16 vCPUs (AMD EPYC, Intel Xeon).", "HSE06 single point with a core hole, in VASP, from a semilocal warm-up, 6 runs (179 to 180 atoms): 1,510 to 2,403 s each on 16 vCPUs (AMD EPYC).", "PBEsol single points without a core hole and with each, in VASP, from a semilocal warm-up, 4 runs (179 to 180 atoms): 409 to 810 s each on 16 vCPUs (AMD EPYC).", "PBEsol single point without a core hole, in VASP, from a semilocal warm-up (180 atoms): 254 s on 16 vCPUs (AMD EPYC)."]}